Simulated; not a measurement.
{"formula": "K6Tl2Sb3", "space_group": "C2/c", "property": "spin–orbit splittings at the band edges", "method": {"name": "r²SCAN with spin–orbit coupling", "program": "dft", "known_error": "In our tests on 11 semiconductors with no atom heavier than tellurium, r²SCAN's split-off energies were typically 5% under the measured ones (in Carrier and Wei, arXiv:cond-mat/0403409), while its gaps are usually too narrow, and its spin splittings have had only one test against measurement (Sakano et al., arXiv:1205.3005)."}, "notes": ["The bands, and so the gap, were made self-consistent with spin–orbit coupling, with no atom moved.", "The crystal has an inversion, which with time reversal keeps every level twofold, so no band's spins are split.", "Coordinates of k are in the reciprocal axes of the conventional cell."], "caution": "The crystal's structure or ground state is in some doubt; see the notes after the results.", "values": {"r²SCAN_gap_without_the_coupling_eV": 0.39, "r²SCAN_gap_with_the_coupling_eV": 0.35, "valence_top_at": "near k = (0.22, 0, 0.05)", "conduction_bottom_at": "zone-boundary point k = (0, 1, 0)", "valence_spin_splitting_meV": 0, "valence_spin_splitting_coefficient_α_eV_Å": 0, "conduction_spin_splitting_meV": 0, "conduction_spin_splitting_coefficient_α_eV_Å": 0}, "structure": {"cell": {"a": 9.911, "b": 16.998, "c": 19.651, "beta": 104.18}, "sites": [["K", "4e", 0, 0.0244, 0.25], ["K", "4e", 0, 0.7982, 0.25], ["K", "8f", 0.0328, 0.0944, 0.4452], ["K", "8f", 0.0558, 0.2726, 0.9462], ["K", "8f", 0.0891, 0.4252, 0.4466], ["K", "8f", 0.1675, 0.2445, 0.3217], ["K", "8f", 0.171, 0.4159, 0.8234], ["Tl", "8f", 0.1455, 0.4146, 0.2275], ["Tl", "8f", 0.2104, 0.0849, 0.9317], ["Sb", "8f", 0.1215, 0.0889, 0.6304], ["Sb", "8f", 0.1579, 0.2709, 0.1351], ["Sb", "8f", 0.1667, 0.4386, 0.6382]], "relaxed_in": "r²SCAN+rVV10", "starting_structure": "a measured one from the Crystallography Open Database"}, "ground_state": {"method": "r²SCAN+rVV10", "program": "dft", "energy_above_hull_meV_per_atom": 0, "magnetic_order": "none"}, "notes_on_the_results": {"notes": ["Without the coupling, neither edge is a threefold level that lies clear of the other bands, so no split-off energy is given.", "The remaining notes are on the crystal's structure and ground state.", "The ground state's band edges weren't searched for again with spin–orbit coupling, so its gap with that may be too wide.", "In r²SCAN+rVV10, a gap as narrow as this crystal's is often half the real one, or less."]}, "run_times": {"this_property": ["r²SCAN single point, 2 runs (44 atoms): 18 s (32 k-points) and 21 s (9 k-points) on 16 vCPUs.", "r²SCAN single point with band energies, 3 runs (44 atoms, 24 k-points): from 28 s (bands at 11 k-points) to 2.0 min (bands at 52 k-points) on 16 vCPUs (Intel Xeon), summing to 3.9 min.", "r²SCAN+SOC single point with band energies (44 atoms, 12 k-points, with a search for the band edges over many further k-points): 2.1 min on 16 vCPUs (Intel Xeon).", "Together these used 1.8 vCPU-hours."]}}